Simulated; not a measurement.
{"title": "Selective deposition: binding and first reactions of Si₂H₆ [disilane] on methylated amorphous SiO₂ (a model of SiOCH), with 2.8 Si–CH₃ and 1.4 OH per nm²", "notation": "A star marks what is bound to the surface. SiH₃ is silyl.", "series": [{"series": "Selective deposition: Si₂H₆ [disilane] on each surface", "what_changes": "the surface"}, {"series": "Selective deposition: each precursor on methylated amorphous SiO₂ (a model of SiOCH), with 2.8 Si–CH₃ and 1.4 OH per nm²", "what_changes": "the precursor"}], "method": {"slab": "The slab was cut from a glass that the learned potential PET-MAD-S 1.6 quenched from the melt, and that r²SCAN+rVV10 relaxed to zero stress. Its lower part is held, and the cut bonds there are capped with H or OH. That potential chose which silanols to condense, and CH₃ then took the place of four of the six OH that were left. One OH lies in the open, and the other is sheltered, on a Si that also bears a CH₃. r²SCAN+rVV10 relaxed that, and found none of a learned potential's annealed forms lower. For this record DFT relaxed all but the 34 held atoms of the slab's 109 (Si₂₉C₄H₂₀O₅₆), in a periodic cell of 12.05 by 12.04 Å at 91° (1.45 nm²) that is 30 Å high.", "dft": "Plane-wave PAW DFT, with a cutoff of 540 eV (around which the plane waves fade out), the Γ point alone, Gaussian smearing of 0.01 eV and a dipole correction. Each gas is one molecule in a box, at the same cutoff. Structures were converged on r²SCAN+rVV10's own forces, to 0.03 eV/Å unless a doubt says otherwise, by our optimiser, in which a learned potential only chooses the next point. Each energy is then a single point with a search for lower electronic states, magnetic ones included. The values in HSE06-D3(BJ), optB88-vdW, rev-vdW-DF2 and ωB97M-V are such single points on r²SCAN+rVV10's structures, and not those methods' own minima or saddles.", "search_for_poses": "Poses of the whole molecule were proposed by the learned potential PET-MAD-S 1.6.0 and another learned potential, from 240 starts and by brief heating. DFT relaxed 6 of the lowest. The bound state is the lowest that stayed whole, of those and of the reactions' own starts, and a lower one may exist.", "search_for_reactions": "The sorts of reaction were chosen by rule, from the molecule's groups and the face's sites. Each was searched with the potential PET-MAD (PET-MAD-S 1.6, learned from r²SCAN without spin), with D3(BJ) added, from many docked starts at a few sites of each kind and from the lowest poses, by climbing from half-made bonds and by driving them. A second search with a learned potential proposed further paths. DFT followed the likeliest paths of the likeliest sorts, going by their tops and by how firmly their products are held. A product is its own path's, and a lower one may lie at another site. A saddle has a negative curvature in DFT, and was followed down on both sides. No barrier was searched for between the gas, the bound state and a path's own start. A lower path, or another reaction altogether, may exist.", "warnings": "The optimiser's points go through the program's interface for dynamics, which can warn of a trajectory's energy whenever the search jumps to an unrelated structure. A real change of electronic state at a given structure shows against its single point, and is then listed as a doubt.", "states": "All of these are r²SCAN+rVV10's, unless a key names another method. An atom's number is its place in the cell, and a bonded neighbour is any atom within about 1.3 times the sum of the covalent radii, which at a saddle can be a mere contact. Energies count from the surface before the step, with any arriving gas far away. An imaginary wavenumber is from DFT's curvature along a direction that the optimiser's model gave, so its size is a lower limit. Bader's charges are left out where their basins were doubtful, and on a slab with covalent bonds between like atoms, where their signs can mislead. Löwdin's are on another scale, and are too positive by the electrons that their orbitals miss, as their mean shows. A slab's gap and edges are those of the whole thin slab at its k-points, surface states and underside included, so they aren't the material's own. Where a molecule has no bound empty level, its LUMO is a state of its box. The dipole is the whole cell's, and is positive where its positive end is on top. Lists of vibrations hold the other atoms still, and so can give a smaller imaginary one. Positions are those of the molecule and the atoms that hold it, with the vacuum along +z."}, "known_errors": ["This method's transition states missed our check against measurements: r²SCAN+rVV10 put 18 of 19, mostly of small molecules on silicon and metals, lower against the gas than experiments do, and was off by 0.38 eV on average (76% of their mean size, or 3.7 decades in a rate at 250 °C), and rev-vdW-DF2 by 0.30 eV (59%). A second check judged r²SCAN+rVV10's mean errors by pass marks that we fixed beforehand. Its measurements are mostly of small molecules, and its desorptions mostly of weakly bound ones, near 200 K. The 55 free-energy barriers to desorption from metals were 22% off, mostly too high, which passes, but is no better than guessing one value for all (rev-vdW-DF2 was 30% off, mostly too low, and misses). Without Au and Ag r²SCAN+rVV10's error is 32%, which would miss. The 31 on bare oxides and graphite were 18% off, which passes (rev-vdW-DF2 was 29% off, and misses). The 20 prefactors of desorption were 1.5 decades off, mostly too high, which only just passes, but is no better than guessing one value for all. The 16 free-energy barriers to a first reaction on metals were 26% off, mostly too low, which misses (rev-vdW-DF2 was 26% off, mostly too low, and misses). The 14 free-energy barriers to a layer's decomposition on metals were 51% off, mostly too high, which misses, and is no better than guessing one value for all (rev-vdW-DF2 was 50% off, and misses). The worst was four times too high, in a perfect layer that left its fragments no free site, and 3 more layers gave no value. The 10 chances that a precursor reacts at a collision were 4.2 decades off, too high in 8, which misses, and is no better than guessing one value for all (rev-vdW-DF2 was 4.0 decades off, too high in 8, and misses). About half of those references are our estimates from the dose that saturates a face, whereas the calculation is for its best site. The 12 chances that H₂ or CH₄ reacts at a collision with a metal were 1.6 decades off, too high in 12, which passes (rev-vdW-DF2 was 1.0 decades off, too high in 10, and passes). The 43 full layers' densities were 27% off, which misses. On metals the outcome was right for 42 of 43 molecules that react on heating, and 18 of 27 that leave whole, which misses. Another 5 of its slowest cases hadn't ended. No rate was checked for a precursor of Mo, Ru or Hf, on a native oxide, or for any precursor on a layer.", "In r²SCAN+rVV10, 39 bound states moved by 0.02 eV on average (1% of the binding), and by 0.2 eV at most. The tops of 34 fastest reactions moved by 0.11 eV (11% of the barrier): four were lower by 0.1 to 0.5 eV, and three were higher, the worst by 0.8 and 1.2 eV. Once a slower reaction's top fell by 0.5 eV, which made it the fastest. Both searches share their potentials and their rules for sites, so they can miss the same path.", "Outside the rates, energies are electronic ones, extrapolated to no smearing, with no zero-point, thermal or entropy terms and no spin–orbit coupling. They hold for this slab and coverage, and the slab's size wasn't varied for this case.", "The face is one ideal slab, without steps, defects or impurities other than any that its description names, and it carries one such molecule in each cell.", "These are calculated steps on ideal slabs, and no forecast of whether or where a film grows, even where the methods agree. A rule that we built on such steps called 22 of 50 published cases of selective deposition rightly (44%), where always saying “no selectivity” gets 25.", "The SiOCH slab may not be in its lowest form. "], "doubts": ["This is one patch of 1.5 nm² of one glass, whose sites differ from each other and from other patches'. It has strained small rings, and hollows about 5 Å deep. Its methyls are all on top, where a real low-k film also has them inside, and often pores."], "binding": {"value": {"quantity": "adsorption energy, which is negative where it binds. With its sign turned it's the barrier to desorption, if none lies in the way of adsorption", "eV": {"r²SCAN+rVV10": -0.41, "HSE06-D3(BJ)": -0.57, "optB88-vdW": -0.61, "rev-vdW-DF2": -0.42, "ωB97M-V": -0.47}, "agreement": "The slab's 5 methods with dispersion agree on the sign, and span 0.20 eV, or 49% of r²SCAN+rVV10's value."}, "relaxed_poses_above_the_lowest_in_r²SCAN+rVV10_eV": "0.00, 0.00, 0.00, 0.01, 0.04, 0.05. These are the relaxations' own energies, before any search for a lower magnetic state.", "held_by": "no bond or hydrogen bond, going by distances", "shortest_distances_Å": {"its H to the face's H": 2.2}, "states": {"the surface alone": {"bonded_neighbours_Å": {"H107": "O106 0.96"}, "bader_charges_e": {"H107": 0.61}, "loewdin_charges_e": {"H107": 0.44, "mean of all atoms": 0.06}, "gap_eV": {"r²SCAN+rVV10": 6.29, "HSE06-D3(BJ)": 7.33}, "band_edges_from_the_vacuum_eV": {"r²SCAN+rVV10": {"highest_filled": -7.73, "lowest_empty": -1.43}, "HSE06-D3(BJ)": {"highest_filled": -8.57, "lowest_empty": -1.24}}, "dipole_e_Å": -0.13}, "the free molecule": {"bonded_neighbours_Å": {"Si110": "H111 1.48, H113 1.48, H112 1.48, Si114 2.33", "H111": "Si110 1.48"}, "loewdin_charges_e": {"Si110": 0.4, "H111": -0.07, "mean of all atoms": 0.05}, "homo_lumo_gap_eV": {"r²SCAN+rVV10": 7.19, "HSE06-D3(BJ)": 7.47}}, "the bound molecule": {"bonded_neighbours_Å": {"H107": "O106 0.96", "Si110": "H112 1.48, H113 1.49, H111 1.49, Si114 2.33", "H111": "Si110 1.49"}, "loewdin_charges_e": {"H107": 0.43, "Si110": 0.39, "H111": -0.1, "mean of all atoms": 0.06}, "gap_eV": {"r²SCAN+rVV10": 5.96, "HSE06-D3(BJ)": 6.63}, "dipole_e_Å": -0.18}}, "vibrations": {"method": "r²SCAN+rVV10, harmonic, with imaginary wavenumbers written as negative", "moving_atoms": "H6Si2", "zero_point_energy_less_the_reactants_eV": 0.03, "wavenumbers_per_cm": [2246, 2236, 2232, 2205, 2189, 2176, 956, 947, 941, 932, 902, 828, 628, 620, 433, 382, 362, 227, 181, 78, 61, 51, 39, 28]}, "positions_Å": "O106 -1.06 12.91 15.88; H107 -0.25 12.41 16.00; Si110 2.67 13.01 16.96; H111 1.87 11.94 16.31; H112 3.94 12.42 17.46; H113 1.88 13.50 18.12; Si114 2.96 14.79 15.48; H115 3.83 14.46 14.32; H116 3.55 15.95 16.20; H117 1.62 15.18 15.00"}, "reactions": [{"sort": "exchange of its H with the face's O–H", "equation": "O–H* + Si₂H₆ → O–SiH₂(SiH₃)* + H₂", "reacting_bonds": {"where_the_path's_search_began": "at an OH bonded to one Si, with that group's own hydrogen", "bonds_to_form": ["H107–H112", "Si110–O106"], "bonds_to_break": ["O106–H107", "Si110–H112"]}, "outcome": "One saddle was found on the path.", "clusters": "A value “on a cluster” is the slab's in ωB97M-V, plus the named method's less ωB97M-V's on H10OSi3, which is cut from each structure around the reacting atoms, with H on its 3 cut bonds. A gas is its own cluster. Those runs are the DFT code's, all-electron and scalar-relativistic, with the functionals in x2c-TZVPPall with added diffuse functions, and with no counterpoise correction. CCSD(T) is on restricted Hartree–Fock orbitals, with a frozen core and frozen natural orbitals, in x2c-TZVPPall, and MP2 adds the step to x2c-QZVPPall with diffuse functions, without extrapolating. Whatever the cluster leaves out, such as most of a molecule's binding by dispersion, stays the hybrid's. As a test of the cut, the change from r²SCAN+rVV10 to ωB97M-V in the barrier differs by 0.02 eV between cluster and slab, or 1% of that value.", "values": [{"quantity": "barrier, from the bound molecule to the highest saddle", "eV": {"r²SCAN+rVV10": 1.58, "HSE06-D3(BJ)": 1.66, "optB88-vdW": 1.66, "rev-vdW-DF2": 1.6, "ωB97M-V": 1.75}, "agreement": "The slab's 5 methods with dispersion span 0.17 eV, or 11% of r²SCAN+rVV10's value."}, {"quantity": "energy of the highest saddle, from the reactants apart", "eV": {"r²SCAN+rVV10": 1.18, "CCSD(T) on a cluster": 1.34, "HSE06-D3(BJ)": 1.09, "optB88-vdW": 1.06, "rev-vdW-DF2": 1.18, "ωB97M-V": 1.27}, "agreement": "The slab's 5 methods with dispersion agree on the sign, and span 0.21 eV, or 18% of r²SCAN+rVV10's value."}, {"quantity": "reaction energy with all the products on the surface, from the reactants apart", "eV": {"r²SCAN+rVV10": -1.06, "CCSD(T) on a cluster": -1.15, "HSE06-D3(BJ)": -1.13, "optB88-vdW": -1.26, "rev-vdW-DF2": -1.05, "ωB97M-V": -1.11}, "agreement": "The slab's 5 methods with dispersion agree on the sign, and span 0.21 eV, or 20% of r²SCAN+rVV10's value."}, {"quantity": "reaction energy with the by-product in the gas, from the reactants apart", "eV": {"r²SCAN+rVV10": -1.02, "CCSD(T) on a cluster": -1.09, "HSE06-D3(BJ)": -1.07, "optB88-vdW": -1.19, "rev-vdW-DF2": -1.0, "ωB97M-V": -1.05}, "agreement": "The slab's 5 methods with dispersion agree on the sign, and span 0.19 eV, or 19% of r²SCAN+rVV10's value."}, {"quantity": "desorption energy of the by-product, which includes the surface's relaxation afterwards, with no barrier searched for", "eV": {"r²SCAN+rVV10": 0.04, "CCSD(T) on a cluster": 0.06, "HSE06-D3(BJ)": 0.07, "optB88-vdW": 0.07, "rev-vdW-DF2": 0.05, "ωB97M-V": 0.06}, "agreement": "The slab's 5 methods with dispersion agree on the sign, and span 0.03 eV, about a value near zero."}], "states": [{"state": "the path's start", "is": "a minimum", "energy_eV": -0.38, "lengths_Å": {"H107–H112": 2.52, "Si110–O106": 3.32, "O106–H107": 0.96, "Si110–H112": 1.49}, "bonded_neighbours_Å": {"O106": "H107 0.96, Si71 1.62", "H107": "O106 0.96", "Si110": "H113 1.48, H111 1.48, H112 1.49, Si114 2.33", "H112": "Si110 1.49"}, "loewdin_charges_e": {"O106": -0.76, "H107": 0.43, "Si110": 0.39, "H112": -0.09, "mean of all atoms": 0.06}, "gap_eV": {"r²SCAN+rVV10": 5.94, "HSE06-D3(BJ)": 6.62}, "dipole_e_Å": -0.1}, {"state": "the saddle", "is": "a saddle", "energy_eV": 1.18, "lengths_Å": {"H107–H112": 1.19, "Si110–O106": 1.88, "O106–H107": 1.1, "Si110–H112": 1.72}, "angles_deg": {"O106–H107–H112": 131, "Si110–H112–H107": 82, "H107–O106–Si110": 77, "H112–Si110–O106": 71}, "imaginary_wavenumber_per_cm": 1088, "bonded_neighbours_Å": {"O106": "H107 1.10, Si71 1.65, Si110 1.88", "H107": "O106 1.10", "Si110": "H111 1.48, H113 1.51, H112 1.72, O106 1.88, Si114 2.34", "H112": "Si110 1.72"}, "bader_charges_e": {"O106": -1.55, "H107": 0.53, "Si110": 2.2, "H112": -0.6}, "loewdin_charges_e": {"O106": -0.75, "H107": 0.35, "Si110": 0.65, "H112": -0.21, "mean of all atoms": 0.06}, "gap_eV": {"r²SCAN+rVV10": 4.66, "HSE06-D3(BJ)": 5.31}, "dipole_e_Å": -0.27}, {"state": "the path's end", "is": "a minimum", "energy_eV": -1.06, "lengths_Å": {"H107–H112": 0.74, "Si110–O106": 1.65, "O106–H107": 2.74, "Si110–H112": 3.8}, "bonded_neighbours_Å": {"O106": "Si71 1.61, Si110 1.65", "H107": "H112 0.74", "Si110": "H113 1.48, H111 1.48, O106 1.65, Si114 2.35", "H112": "H107 0.74"}, "loewdin_charges_e": {"O106": -0.82, "H107": 0.03, "Si110": 0.84, "H112": 0.04, "mean of all atoms": 0.06}, "gap_eV": {"r²SCAN+rVV10": 5.64, "HSE06-D3(BJ)": 6.38}, "dipole_e_Å": -0.12}, {"state": "the surface after the step", "is": "a minimum", "lengths_Å": {"Si110–O106": 1.65}, "bonded_neighbours_Å": {"O106": "Si71 1.61, Si110 1.65", "Si110": "H113 1.48, H111 1.48, O106 1.65, Si114 2.35"}, "loewdin_charges_e": {"O106": -0.82, "Si110": 0.85, "mean of all atoms": 0.06}, "gap_eV": {"r²SCAN+rVV10": 5.63, "HSE06-D3(BJ)": 6.36}, "band_edges_from_the_vacuum_eV": {"r²SCAN+rVV10": {"highest_filled": -7.02, "lowest_empty": -1.39}, "HSE06-D3(BJ)": {"highest_filled": -7.53, "lowest_empty": -1.17}}, "dipole_e_Å": -0.12}, {"state": "the leaving gas", "is": "a molecule of H₂", "lengths_Å": {"H107–H112": 0.74}, "bonded_neighbours_Å": {"H107": "H112 0.74", "H112": "H107 0.74"}, "bader_charges_e": {"H107": 0.0, "H112": 0.0}, "loewdin_charges_e": {"H107": 0.04, "H112": 0.04, "mean of all atoms": 0.04}, "homo_lumo_gap_eV": {"r²SCAN+rVV10": 10.91, "HSE06-D3(BJ)": 11.48}}], "vibrations_at_its_top": {"method": "r²SCAN+rVV10, harmonic, with imaginary wavenumbers written as negative", "moving_atoms": "H7OSi2", "zero_point_energy_less_the_reactants_eV": -0.06, "wavenumbers_per_cm": [2222, 2213, 2209, 2191, 2087, 2056, 1614, 1113, 1070, 1017, 975, 945, 939, 864, 785, 698, 633, 578, 465, 385, 372, 263, 234, 166, 162, 103, 72, 47, 36, -1079]}, "positions_Å": {"the saddle": "Si71 10.27 0.69 14.46; O106 11.13 0.85 15.87; H107 11.18 1.62 16.65; Si110 12.92 0.76 16.44; H111 13.12 -0.10 17.64; H112 12.08 1.95 17.35; H113 13.14 -0.20 15.30; Si114 14.62 2.33 16.07; H115 15.89 1.70 15.64; H116 14.87 3.14 17.30; H117 14.19 3.26 15.00", "the surface after the step": "Si71 10.30 0.72 14.50; O106 11.15 0.91 15.85; Si110 12.48 0.34 16.64; H111 12.13 0.21 18.07; H113 12.79 -1.02 16.12; Si114 14.32 1.76 16.37; H115 15.56 1.04 16.75; H116 14.17 2.95 17.25; H117 14.44 2.23 14.96"}}, {"sort": "exchange of its SiH₃ with the face's O–H", "equation": "O–H* + Si₂H₆ → O–SiH₃* + SiH₄", "reacting_bonds": {"where_the_path's_search_began": "at an OH bonded to one Si, with that group's own hydrogen", "bonds_to_form": ["H107–Si114", "Si110–O106"], "bonds_to_break": ["O106–H107", "Si110–Si114"]}, "outcome": "One saddle was found on the path.", "clusters": "A value “on a cluster” is the slab's in ωB97M-V, plus the named method's less ωB97M-V's on H10OSi3, which is cut from each structure around the reacting atoms, with H on its 3 cut bonds. A gas is its own cluster. Those runs are the DFT code's, all-electron and scalar-relativistic, with the functionals in x2c-TZVPPall with added diffuse functions, and with no counterpoise correction. CCSD(T) is on restricted Hartree–Fock orbitals, with a frozen core and frozen natural orbitals, in x2c-TZVPPall, and MP2 adds the step to x2c-QZVPPall with diffuse functions, without extrapolating. Whatever the cluster leaves out, such as most of a molecule's binding by dispersion, stays the hybrid's. As a test of the cut, the change from r²SCAN+rVV10 to ωB97M-V in the barrier differs by 0.00 eV between cluster and slab, or 0% of that value.", "values": [{"quantity": "barrier, from the bound molecule to the highest saddle", "eV": {"r²SCAN+rVV10": 1.8, "HSE06-D3(BJ)": 1.92, "optB88-vdW": 1.92, "rev-vdW-DF2": 1.82, "ωB97M-V": 1.95}, "agreement": "The slab's 5 methods with dispersion span 0.15 eV, or 8% of r²SCAN+rVV10's value."}, {"quantity": "energy of the highest saddle, from the reactants apart", "eV": {"r²SCAN+rVV10": 1.4, "CCSD(T) on a cluster": 1.56, "HSE06-D3(BJ)": 1.35, "optB88-vdW": 1.31, "rev-vdW-DF2": 1.4, "ωB97M-V": 1.47}, "agreement": "The slab's 5 methods with dispersion agree on the sign, and span 0.16 eV, or 11% of r²SCAN+rVV10's value."}, {"quantity": "reaction energy with all the products on the surface, from the reactants apart", "eV": {"r²SCAN+rVV10": -1.22, "CCSD(T) on a cluster": -1.36, "HSE06-D3(BJ)": -1.24, "optB88-vdW": -1.36, "rev-vdW-DF2": -1.16, "ωB97M-V": -1.36}, "agreement": "The slab's 5 methods with dispersion agree on the sign, and span 0.20 eV, or 16% of r²SCAN+rVV10's value."}, {"quantity": "reaction energy with the by-product in the gas, from the reactants apart", "eV": {"r²SCAN+rVV10": -1.11, "CCSD(T) on a cluster": -1.23, "HSE06-D3(BJ)": -1.07, "optB88-vdW": -1.2, "rev-vdW-DF2": -1.06, "ωB97M-V": -1.22}, "agreement": "The slab's 5 methods with dispersion agree on the sign, and span 0.16 eV, or 14% of r²SCAN+rVV10's value."}, {"quantity": "desorption energy of the by-product, which includes the surface's relaxation afterwards, with no barrier searched for", "eV": {"r²SCAN+rVV10": 0.11, "CCSD(T) on a cluster": 0.13, "HSE06-D3(BJ)": 0.16, "optB88-vdW": 0.16, "rev-vdW-DF2": 0.1, "ωB97M-V": 0.13}, "agreement": "The slab's 5 methods with dispersion agree on the sign, and span 0.06 eV, or 55% of r²SCAN+rVV10's value."}], "states": [{"state": "the saddle", "is": "a saddle", "energy_eV": 1.4, "lengths_Å": {"H107–Si114": 2.09, "Si110–O106": 1.85, "O106–H107": 1.06, "Si110–Si114": 2.68}, "angles_deg": {"O106–H107–Si114": 142, "Si110–Si114–H107": 50, "H107–O106–Si110": 87, "Si114–Si110–O106": 80}, "imaginary_wavenumber_per_cm": 587, "bonded_neighbours_Å": {"O106": "H107 1.06, Si71 1.68, Si110 1.85", "H107": "O106 1.06", "Si110": "H111 1.48, H112 1.49, H113 1.50, O106 1.85, Si114 2.68", "Si114": "H115 1.49, H116 1.49, H117 1.50, Si110 2.68"}, "bader_charges_e": {"O106": -1.56, "H107": 0.5, "Si110": 2.66, "Si114": 1.71}, "loewdin_charges_e": {"O106": -0.72, "H107": 0.34, "Si110": 0.72, "Si114": 0.14, "mean of all atoms": 0.06}, "gap_eV": {"r²SCAN+rVV10": 3.88, "HSE06-D3(BJ)": 4.47}, "dipole_e_Å": -0.59}, {"state": "the path's end", "is": "a minimum", "energy_eV": -1.22, "lengths_Å": {"H107–Si114": 1.48, "Si110–O106": 1.64, "O106–H107": 2.71, "Si110–Si114": 4.22}, "bonded_neighbours_Å": {"O106": "Si71 1.60, Si110 1.64", "H107": "Si114 1.48", "Si110": "H112 1.48, H113 1.48, H111 1.48, O106 1.64", "Si114": "H107 1.48, H115 1.48, H116 1.48, H117 1.48"}, "bader_charges_e": {"O106": -1.69, "H107": -0.68, "Si110": 2.95, "Si114": 2.76}, "loewdin_charges_e": {"O106": -0.83, "H107": -0.09, "Si110": 0.99, "Si114": 0.53, "mean of all atoms": 0.06}, "gap_eV": {"r²SCAN+rVV10": 6.34, "HSE06-D3(BJ)": 7.37}, "dipole_e_Å": -0.13}, {"state": "the surface after the step", "is": "a minimum", "lengths_Å": {"Si110–O106": 1.64}, "bonded_neighbours_Å": {"O106": "Si71 1.61, Si110 1.64", "Si110": "H112 1.48, H113 1.48, H111 1.48, O106 1.64"}, "bader_charges_e": {"O106": -1.69, "Si110": 2.95}, "loewdin_charges_e": {"O106": -0.82, "Si110": 0.98, "mean of all atoms": 0.06}, "gap_eV": {"r²SCAN+rVV10": 6.34, "HSE06-D3(BJ)": 7.38}, "band_edges_from_the_vacuum_eV": {"r²SCAN+rVV10": {"highest_filled": -7.73, "lowest_empty": -1.39}, "HSE06-D3(BJ)": {"highest_filled": -8.55, "lowest_empty": -1.18}}, "dipole_e_Å": -0.13}]}], "rates": {"about": "Rates are by transition-state theory, from each named method's energies on r²SCAN+rVV10's structures, with a value for each temperature. The spread is the range of the methods' logarithms. rev-vdW-DF2 and optB88-vdW are close kin, so their agreement shows little. Gases are ideal, with their translation, rigid rotation, symmetry number and spin. Calculated vibrations are r²SCAN+rVV10's harmonic ones, of the whole molecule and of the surface's light atoms that it engages. A small imaginary one counts as real, and any under 50 cm⁻¹ is raised to that. Estimated vibrations come from a rule of ours, which turns a gas's rigid motions into soft vibrations and is fitted to calculated ones, so their prefactors are only typical ones. On 919 calculated states, most of them outside that fit, it misses the free energy's thermal part by 12% on average (about 13-fold in a rate at 280 °C), and by far more with bulky ligands, so it's shifted to match a like calculated state where there is one. Every site is taken to cover 0.2 nm², to match the calculated one, to ignore its neighbours and to trap each molecule that strikes it while it's empty. Desorption follows from that by detailed balance. “At once” marks a constant over kT/h, about 10¹³ s⁻¹, where this theory fails and no spread is given. A reaction's rate is how fast an unreacted site is converted for good, if that were its only reaction. A product can fall back until its by-product leaves, or until a further step uses it up, which is assumed to take a second. Only the time that a site spends unreacted is counted, so a rate can exceed that step's. The rate includes the wait for a molecule, so it can't exceed the collisions, and methods that all reach that limit may still differ on the barrier. Tunnelling, other conformers and a weakly bound molecule's free gliding are left out, so the spread isn't the whole error. These are single steps on an ideal face, and not rates of growth.", "celsius": [150, 250, 350, 450], "gas_pressure_Pa": 10, "log10_collisions_with_a_site_per_second": [4.5, 4.5, 4.4, 4.4], "the_whole_molecule": {"vibrations": "calculated", "entropy_of_adsorption_J_per_mol_K_at_250_C_and_1_bar": -133, "desorption": {"log10_prefactor_per_second_at_250_C": 15.2, "arrhenius_activation_energy_eV_at_250_C": {"r²SCAN+rVV10": 0.29, "rev-vdW-DF2": 0.31, "optB88-vdW": 0.49, "HSE06-D3(BJ)": 0.46, "ωB97M-V": 0.36}, "log10_rate_constant_per_second": {"r²SCAN+rVV10": [11.7, 12.4, 12.8, 13.1], "rev-vdW-DF2": [11.5, 12.2, 12.7, 13.0], "optB88-vdW": [9.3, 10.4, 11.2, 11.7], "HSE06-D3(BJ)": [9.7, 10.8, 11.5, 12.0], "ωB97M-V": [10.9, 11.7, 12.3, 12.6], "spread": [2.4, 2.0, 1.6, 1.4]}}, "log10_share_of_sites_taken_if_it_did_not_react": {"r²SCAN+rVV10": [-7.2, -7.9, -8.4, -8.7], "rev-vdW-DF2": [-7.0, -7.7, -8.2, -8.6], "optB88-vdW": [-4.8, -6.0, -6.8, -7.3], "HSE06-D3(BJ)": [-5.2, -6.3, -7.1, -7.6], "ωB97M-V": [-6.4, -7.3, -7.8, -8.2], "spread": [2.4, 1.9, 1.6, 1.4]}}, "reactions": [{"equation": "O–H* + Si₂H₆ → O–SiH₂(SiH₃)* + H₂", "vibrations": "calculated", "over_its_transition_state_from_the_bound_molecule": {"log10_prefactor_per_second_at_250_C": 11.4, "arrhenius_activation_energy_eV_at_250_C": {"r²SCAN+rVV10": 1.47, "rev-vdW-DF2": 1.49, "optB88-vdW": 1.55, "HSE06-D3(BJ)": 1.55, "ωB97M-V": 1.63}, "log10_rate_constant_per_second": {"r²SCAN+rVV10": [-6.1, -2.8, -0.5, 1.1], "rev-vdW-DF2": [-6.3, -2.9, -0.6, 1.0], "optB88-vdW": [-7.1, -3.5, -1.2, 0.6], "HSE06-D3(BJ)": [-7.0, -3.5, -1.1, 0.6], "ωB97M-V": [-8.1, -4.3, -1.8, 0.0], "spread": [2.0, 1.5, 1.3, 1.1]}}, "log10_reverse_rate_constant_per_second": {"r²SCAN+rVV10": [-16.2, -11.2, -7.8, -5.3], "rev-vdW-DF2": [-16.1, -11.1, -7.7, -5.3], "optB88-vdW": [-17.1, -11.9, -8.4, -5.9], "HSE06-D3(BJ)": [-16.0, -11.0, -7.6, -5.2], "ωB97M-V": [-17.8, -12.5, -8.9, -6.3], "spread": [1.8, 1.5, 1.3, 1.1]}, "desorption_of_its_by_product": {"log10_prefactor_per_second_at_250_C": 12.5, "log10_rate_constant_per_second": {"r²SCAN+rVV10": ["at once", 12.9, 12.9, 12.8], "rev-vdW-DF2": [12.9, 12.8, 12.8, 12.7], "optB88-vdW": [12.7, 12.6, 12.6, 12.6], "HSE06-D3(BJ)": [12.7, 12.7, 12.7, 12.6], "ωB97M-V": [12.9, 12.8, 12.7, 12.7], "spread": [null, 0.3, 0.3, 0.2]}}, "log10_chance_that_a_colliding_molecule_reacts_before_it_leaves": {"r²SCAN+rVV10": [-17.8, -15.1, -13.3, -12.0], "rev-vdW-DF2": [-17.8, -15.2, -13.3, -12.0], "optB88-vdW": [-16.4, -14.0, -12.3, -11.1], "HSE06-D3(BJ)": [-16.8, -14.3, -12.6, -11.4], "ωB97M-V": [-18.9, -16.1, -14.1, -12.6], "spread": [2.5, 2.1, 1.8, 1.5]}, "log10_rate_per_site_per_second_if_it_were_the_only_reaction": {"r²SCAN+rVV10": [-13.3, -10.7, -8.9, -7.6], "rev-vdW-DF2": [-13.3, -10.7, -8.9, -7.6], "optB88-vdW": [-11.9, -9.5, -7.9, -6.7], "HSE06-D3(BJ)": [-12.3, -9.9, -8.2, -7.0], "ωB97M-V": [-14.4, -11.6, -9.7, -8.2], "spread": [2.5, 2.1, 1.8, 1.5]}}, {"equation": "O–H* + Si₂H₆ → O–SiH₃* + SiH₄", "vibrations": "calculated and estimated", "over_its_transition_state_from_the_bound_molecule": {"log10_prefactor_per_second_at_250_C": 11.6, "log10_rate_constant_per_second": {"r²SCAN+rVV10": [-8.6, -4.8, -2.1, -0.2], "rev-vdW-DF2": [-8.8, -4.9, -2.3, -0.4], "optB88-vdW": [-10.0, -5.9, -3.1, -1.1], "HSE06-D3(BJ)": [-10.0, -5.9, -3.1, -1.1], "ωB97M-V": [-10.4, -6.2, -3.3, -1.2], "spread": [1.8, 1.4, 1.2, 1.0]}}, "log10_rate_per_site_per_second_if_it_were_the_only_reaction": {"r²SCAN+rVV10": [-15.8, -12.7, -10.5, -9.0], "rev-vdW-DF2": [-15.8, -12.7, -10.5, -8.9], "optB88-vdW": [-14.8, -11.9, -9.9, -8.4], "HSE06-D3(BJ)": [-15.3, -12.2, -10.2, -8.6], "ωB97M-V": [-16.7, -13.4, -11.1, -9.5], "spread": [1.9, 1.5, 1.2, 1.1]}}]}, "run_times": ["placing of the adsorbate's starts, by geometry alone: 3 s on 4 vCPUs (AMD EPYC).", "relaxations with a learned potential, and not DFT, 2 runs (117 atoms): 2 to 27 s each on one shared H100.", "anneals by molecular dynamics, and relaxations with a learned potential, and not DFT, 3 runs (112 to 117 atoms): 22 to 50 s each on one shared H100.", "search for poses with the learned potential PET-MAD-S 1.6.0 and D3 (117 atoms): 1,734 s on 16 vCPUs (AMD EPYC).", "r²SCAN+rVV10 relaxation, with the learned potential PET-MAD choosing the steps, 12 runs (109 to 117 atoms): 37 to 204 s each on 16 vCPUs (AMD EPYC, Intel Xeon).", "r²SCAN+rVV10 single point, with a search for lower electronic states, 13 runs (109 to 117 atoms): 43 to 213 s each on 16 vCPUs (AMD EPYC, Intel Xeon).", "r²SCAN+rVV10 relaxation of a molecule in the DFT code, with the learned potential PET-MAD choosing the steps, 3 runs (2 to 8 atoms): 15 to 20 s each on 8 vCPUs (AMD EPYC).", "r²SCAN+rVV10 single point of a molecule in the DFT code, with a search for lower electronic states, 3 runs (2 to 8 atoms): 23 to 25 s each on 8 vCPUs (AMD EPYC).", "search for the step's paths with the learned potential PET-MAD and D3(BJ), 2 runs (117 atoms): 2,260 to 3,330 s each on 16 vCPUs (AMD EPYC, Intel Xeon).", "first guesses at the step's saddles with the learned potential PET-MAD and D3(BJ), 2 runs (117 atoms): 401 to 506 s each on 16 vCPUs (AMD EPYC, Intel Xeon).", "searches for saddles and their ends with a learned potential, and not DFT, 6 runs (117 atoms): 30 to 255 s each on one shared H100.", "turning groups about their bonds, with no energies, 2 runs: 4 to 5 s each on 4 vCPUs (AMD EPYC).", "checks of the proposed structures with the learned potential PET-MAD and D3(BJ), 2 runs (117 atoms): 449 to 561 s each on 8 vCPUs (AMD EPYC).", "r²SCAN+rVV10 search for saddles and their ends in the DFT code, with the learned potential PET-MAD choosing the steps, 2 runs (117 atoms): 804 to 3,072 s each on 32 vCPUs (AMD EPYC, Intel Xeon).", "rev-vdW-DF2 single point of a molecule in the DFT code, with a search for lower electronic states, 3 runs (2 to 8 atoms): 12 to 44 s each on 8 vCPUs (AMD EPYC, Intel Xeon).", "optB88-vdW single point of a molecule in the DFT code, with a search for lower electronic states, 3 runs (2 to 8 atoms): 10 to 39 s each on 8 vCPUs (AMD EPYC, Intel Xeon).", "HSE06-D3(BJ) single point of a molecule in the DFT code, with a search for lower electronic states, 3 runs (2 to 8 atoms): 12 to 32 s each on 8 vCPUs (AMD EPYC, Intel Xeon).", "ωB97M-V single point of a molecule in the DFT code, with a search for lower electronic states, 3 runs (2 to 8 atoms): 35 to 153 s each on 8 vCPUs (AMD EPYC, Intel Xeon).", "rev-vdW-DF2 single point, with a search for lower electronic states, 2 runs (109 to 117 atoms): 36 to 110 s each on 16 vCPUs (AMD EPYC, Intel Xeon).", "optB88-vdW single point, with a search for lower electronic states, 2 runs (109 to 117 atoms): 33 to 41 s each on 16 vCPUs (AMD EPYC).", "HSE06-D3(BJ) single point, with a search for lower electronic states (109 atoms): 15 s on one H200.", "ωB97M-V single point, with a search for lower electronic states (109 atoms): 31 s on one H200.", "rev-vdW-DF2 single points on 4 structures in the DFT code, with a search for lower electronic states, 2 runs (117 atoms): 328 to 331 s each on 16 vCPUs (Intel Xeon).", "optB88-vdW single points on 4 structures in the DFT code, with a search for lower electronic states, 2 runs (117 atoms): 230 to 454 s each on 16 vCPUs (AMD EPYC).", "HSE06-D3(BJ) single points on 4 structures in the DFT code, with a search for lower electronic states, 2 runs (117 atoms): 1,032 to 1,172 s each on 16 vCPUs (Intel Xeon).", "ωB97M-V single points on 4 structures in the DFT code, with a search for lower electronic states, 2 runs (117 atoms): 1,599 to 1,643 s each on 16 vCPUs (AMD EPYC).", "r²SCAN+rVV10 force constants by finite differences in the DFT code, 6 runs (109 to 117 atoms): 136 to 1,801 s each on 16 vCPUs (AMD EPYC, Intel Xeon).", "r²SCAN+rVV10 force constants by finite differences in the DFT code, 2 runs (2 to 8 atoms): 24 to 174 s each on 8 vCPUs (AMD EPYC).", "HSE06-D3(BJ) single point, with a search for lower electronic states (117 atoms): 163 s on 16 vCPUs (AMD EPYC).", "ωB97M-V single point, with a search for lower electronic states (117 atoms): 422 s on 16 vCPUs (AMD EPYC).", "single points of a molecule or a capped cluster in HSE06-D3(BJ), ωB97M-V, r²SCAN+rVV10, in a triple-zeta basis, in the DFT code, 12 runs (2 to 14 atoms): 3 to 6 s each on 8 vCPUs (AMD EPYC).", "CCSD(T) of a molecule or a capped cluster in a triple-zeta basis, with MP2 in a quadruple-zeta one, in the DFT code, 12 runs (2 to 14 atoms): 4 to 40 s each on 8 vCPUs (AMD EPYC)."]}